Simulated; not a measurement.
{"formula": "Cs2TlP", "space_group": "Imm2", "property": "relaxed structure and formation energy", "method": {"name": "r²SCAN+rVV10", "program": "dft"}, "notes": ["A learned potential took the relaxation's first steps, and DFT finished it. No distortion of lower symmetry was looked for, except any that an order of spins or orbitals brings, so the crystal may be unstable against one.", "The values with spin–orbit coupling rest on a further run, with no atom moved. All the others leave it out.", "The hull is built from a list of measured and predicted phases of these elements, in the same method. Most of those were relaxed by a learned potential and then loosely by DFT, which in a few left the potential's cell as it was.", "Without spin–orbit coupling, which lowers free atoms of Tl, Pb, Bi and Po, the cohesive energy is too high.", "The formation energy is relative to bcc Cs, hcp Tl and black P (measured enthalpies usually start from red P or else from white P, which lies higher).", "Our list of phases has no other structure of this formula, so none was compared.", "Without spin–orbit coupling, a narrow gap in r²SCAN+rVV10 of a compound of Sb, Te, Hg or Tl can be too wide as well as too narrow."], "caution": "Some of these results are doubtful; see the notes after them.", "structure": {"cell": {"a": 4.261, "b": 10.61, "c": 7.428}, "sites": [["Cs", "4d", 0, 0.1834, 0], ["Tl", "2a", 0, 0, 0.4996], ["P", "2b", 0, 0.5, 0.7716]], "relaxed_in": "r²SCAN+rVV10", "before_relaxation": {"source": "a calculated one from the Alexandria database", "space_group": "Imm2", "cell": {"a": 4.377, "b": 10.822, "c": 7.628}, "sites": [["Cs", "4d", 0, 0.1838, 0], ["Tl", "2a", 0, 0, 0.4854], ["P", "2b", 0, 0.5, 0.7617]]}}, "values": {"formation_energy_eV_per_atom": -0.356, "energy_above_hull_meV_per_atom": 60, "cohesive_energy_eV_per_atom": 2.22, "band_gap_eV": 0.54, "gap_is_direct": false, "least_direct_gap_eV": 0.79, "density_g_per_cm3": 4.96, "volume_Å3_per_atom": 41.97, "magnetic_order": "none", "formation_energy_with_spin_orbit_eV_per_atom": -0.364, "band_gap_with_spin_orbit_eV": 0.56, "least_direct_gap_with_spin_orbit_eV": 0.81, "dimensions_of_bonding": 3, "is_polar": true, "nearest_neighbours_Å": {"Tl–P": 2.72, "Cs–P": 3.52}, "neighbours": {"Cs": "3 P (2 at 3.52 and 1 at 3.76 Å) [CsP₃, with angles of 74 and 139°]", "Tl": "2 P at 2.72 Å (103° apart)", "P": "2 Tl at 2.72 Å (103° apart) and 6 Cs (4 at 3.52 and 2 at 3.76 Å)"}, "shortest_distances_of_other_pairs_Å": {"Cs–Cs": 3.89, "Cs–Tl": 3.98}, "lowest_mixture_of_other_formulas": [{"formula": "Cs5P4", "space_group": "C2/m", "share_of_atoms": 0.562, "formation_energy_eV_per_atom": -0.573, "structure_is_from": "Alexandria"}, {"formula": "Cs8Tl11", "space_group": "R-3c", "share_of_atoms": 0.396, "formation_energy_eV_per_atom": -0.215, "structure_is_by_analogy": true}, {"formula": "CsTl", "space_group": "Cmce", "share_of_atoms": 0.042, "formation_energy_eV_per_atom": -0.205, "structure_is_by_analogy": true}], "energy_above_that_mixture_meV_per_atom": 60}, "notes_on_the_results": {"notes": ["With a gap as narrow as this crystal's, r²SCAN+rVV10 can put the wrong valley lowest, as it does in Ge.", "No moments survive from a start with parallel spins.", "The band gap is indirect, from the zone-boundary point k = (0, 0.5, 0.5) to the zone-boundary point k = (0.5, 0.5, 0). The least direct gap lies at the zone-boundary point k = (0, 0.5, 0.5). Here k is in the reciprocal axes of the conventional cell."], "on_the_method": {"known_error": "On compounds with a large volume per atom in our tests, it missed measured formation enthalpies by 0.06 eV per atom and volumes by 1.7% on average. Its competing phases and elements may have used any of our builds. Put on one zero, their energies agreed within 0.13 meV per atom in nine of ten, but about one magnetic run in fifty ended in another state."}}, "run_times": {"relaxation_and_ground_state": ["The learned potential PET-MAD, first guess at the structure, which DFT may not use (4 atoms): 14 s on 4 vCPUs (AMD EPYC).", "r²SCAN+rVV10 single point, 2 runs (4 atoms, 72 k-points): 6 s and 7 s (spin-polarised) on 4 vCPUs.", "r²SCAN+rVV10 relaxation (4 atoms, 135 k-points, 7 steps): 20 s on 4 vCPUs (Intel Xeon).", "r²SCAN+rVV10 relaxation (4 atoms, 288 k-points, 2 steps): 6 s on 16 vCPUs (Intel Xeon).", "r²SCAN+rVV10 single point with band energies, 3 runs (4 atoms, 135 k-points): from 7 s (bands at 26 k-points) to 28 s (bands at 150 k-points) on 4 vCPUs, summing to 49 s.", "r²SCAN+rVV10+SOC single point with band energies (4 atoms, 72 k-points, bands at 10 k-points): 17 s on 4 vCPUs (Intel Xeon).", "Together these used 9.1 vCPU-minutes."]}}